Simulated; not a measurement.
{"formula": "LaPd2As2", "space_group": "I4/mmm", "property": "sound speeds, the Debye temperature, and rough estimates of the thermal conductivity", "method": {"name": "Christoffel's equation for sound, starting from the crystal as relaxed in revPBE", "program": "dft", "run_in": "revPBE", "by_quantity": ["Debye temperature, longitudinal speed of sound, transverse speed of sound: revPBE, from the elastic constants"], "in_general": "The elastic constants, from strained cells in the ground state's own method, give the speeds and the Debye temperature. Cahill's model gives the conductivity of a glass, and Slack's formula a rough one for the crystal, with no scattering calculated and the anharmonicity guessed from Poisson's ratio. In our test on 51 measured crystals, with r²SCAN's elastic constants, Slack's was typically off by a factor of 2.6, either way. The ground state's own program gives the stresses. Our own scripts fit the elastic constants to them, and apply the published formulas."}, "values": {"longitudinal_sound_speed_of_a_polycrystal_in_km/s": 4.16, "shear_sound_speed_of_a_polycrystal_in_km/s": 2.04, "Debye_mean_of_the_sound_speeds_in_km/s": 2.28, "highest_sound_speed_in_any_direction_in_km/s": 4.34, "lowest_sound_speed_in_any_direction_in_km/s": 1.67, "acoustic_impedance_of_a_polycrystal_in_MRayl": 34.2, "Debye_temperature_from_the_elastic_constants_in_K": 249, "least_lattice_thermal_conductivity_at_300_K_by_Cahill's_model_in_W/(m_K)": 0.58, "lattice_thermal_conductivity_at_300_K_by_Slack's_formula_in_W/(m_K)": null}, "structure": {"cell": {"a": 4.375, "c": 10.588}, "sites": [["La", "2a", 0, 0, 0], ["Pd", "4d", 0, 0.5, 0.25], ["As", "4e", 0, 0, 0.3792]], "relaxed_in": "revPBE", "starting_structure": "a calculated one from the Materials Project"}, "notes_on_the_results": {"notes": ["Sound, from the elastic constants by the DFT code's revPBE: in a polycrystal 4.16 km/s lengthwise and 2.04 in shear, from a bulk modulus of 96.2 GPa, a shear modulus of 34.4 GPa and a density of 8.22 g/cm³. Its acoustic impedance is 34.2 MRayl.", "The three waves' speeds in km/s are 4.23, 2.28 and 1.77 along a; 4.02, 2.28 and 2.28 along c. Over all directions they range from 1.67 to 4.34.", "Debye temperature: 249 K, from a mean speed of 2.28 km/s, which is over the single crystal's directions and weights the slowest waves most.", "Cahill's model gives 0.58 W/(m K) at 300 K for the conductivity that its lattice would have as a glass, which is roughly the least that it could have.", "In revPBE it is a metal, whose electrons carry and scatter heat, so Slack's estimate is left out."]}, "run_times": {"this_calculation": ["revPBE relaxation in a fixed cell for the elastic constants, 4 runs (5 atoms, 16×16×16 k-mesh): from 15 s (3 steps) to 66 s (7 steps) on 16 vCPUs (AMD EPYC), summing to 2.4 min."]}}